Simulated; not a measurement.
{"formula": "Tl3TaS4", "space_group": "I-43m", "property": "an insulator's quasiparticle gap, as photoemission measures it", "method": {"name": "G₀W₀, starting from the crystal as relaxed in r²SCAN+rVV10", "program": "dft", "settings": {"start": "HSE06"}, "as_run": ["G₀W₀ from HSE06, by the DFT code, on the structure that r²SCAN+rVV10 relaxed in the DFT code, with the screening's full dependence on frequency and without spin–orbit coupling or phonons."], "by_quantity": ["band gap, least direct gap: G₀W₀ from HSE06"], "in_general": "One step of many-body perturbation theory corrects a starting functional's band edges for screened exchange and correlation. Excitons, phonons and spin–orbit coupling, which usually lower absorption edges, are left out. Started from r²SCAN it averaged 0.1 eV above 24 simple solids' measured gaps, and started from HSE06 0.3, scattering by 0.2. From r²SCAN, shallow filled d levels left gaps too narrow, by 1.4 eV in CuCl and 0.5 in ZnO, probably partly because our basis is incomplete. The DFT code calculates the quasiparticle levels. Our own scripts extrapolate them in plane waves and k-points, interpolate the corrections onto the crystal's denser bands, and for heavy atoms may estimate spin–orbit coupling from its effect in r²SCAN."}, "notes": ["G₀W₀ from HSE06, by the DFT code, on the structure that r²SCAN+rVV10 relaxed in the DFT code, with the screening's full dependence on frequency and without spin–orbit coupling or phonons."], "values": {"band_gap_by_G₀W₀_from_HSE06_in_eV": 3.77, "least_direct_gap_by_G₀W₀_from_HSE06_in_eV": 3.79, "excess_of_the_least_direct_gap_over_the_band_gap_by_G₀W₀_from_HSE06_in_eV": 0.01}, "structure": {"cell": {"a": 7.652}, "sites": [["Tl", "6b", 0, 0.5, 0.5], ["Ta", "2a", 0, 0, 0], ["S", "8c", 0.1718, 0.1718, 0.1718]], "relaxed_in": "r²SCAN+rVV10", "starting_structure": "a measured one from the Crystallography Open Database"}, "notes_on_the_results": {"notes": ["Band gap by G₀W₀: 3.77 eV, indirect, from N to H. The least direct gap is 3.79 eV, at N. Other k-points, in another valley or along a flat band, lie so near an edge in energy that whether the gap is direct is too close to tell. Taken at face value, the conduction band is 0.01 eV higher at N than at H.", "In HSE06, G₀W₀'s two edge states lie 3.23 eV apart. With bare exact exchange in place of HSE06's exchange and correlation they would lie 8.3 eV apart, so screening takes back 4.5 eV. The quasiparticles' weights Z are 0.78 at the top and 0.82 at the bottom.", "Convergence: 32 k-points, with the screening and the empty bands cut off at 100 eV, give an unconverged 3.59 eV. Extrapolating the mesh, from 16 and 32 points, changes that by 0.00 eV. Extrapolating the basis, by runs with harder PAW files and cutoffs of up to 260 eV on a coarser mesh, from r²SCAN, and by a remainder that is fitted to higher cutoffs in small cells, changes it by +0.18 eV. The numerical error is about ±0.06 eV, mostly from the basis.", "Spin–orbit coupling narrows r²SCAN's gap by 0.57 eV."], "on_the_method": {"caveats": ["The numerical error is about ±0.06 eV, mostly from the basis."], "uncertainty_of_the_calculation": {"band gap": "0.06 eV"}}}, "run_times": {"this_calculation": ["G₀W₀@HSE06 quasiparticle energies with their ground state, 2 runs (8 atoms, 547 bands, 100 eV screening cutoff): 59 s (16 k-points) and 88 s (32 k-points) on 4 vCPUs (AMD EPYC).", "G₀W₀@r²SCAN quasiparticle energies with their ground state, 4 runs (8 atoms, 2 k-points): from 7 s (547 bands, 100 eV screening cutoff) to 47 s (2,190 bands, 260 eV screening cutoff) on 4 vCPUs (AMD EPYC), summing to 84 s.", "r²SCAN+rVV10 single point with band energies (8 atoms, 4×4×4 k-mesh, bands at 3 k-points): 6 s on 4 vCPUs (AMD EPYC).", "r²SCAN single point, 2 runs (8 atoms): 9 s (6×6×6 k-mesh) and 11 s (4×4×4 k-mesh) on 4 vCPUs.", "r²SCAN single point with band energies, 4 runs (8 atoms, 4×4×4 k-mesh): from 6 s (bands at 32 k-points) to 16 s (bands at 25 k-points) on 4 vCPUs, summing to 39 s.", "r²SCAN+SOC single point with band energies (8 atoms, 4×4×4 k-mesh, with a search for the band edges over many further k-points): 11 s on 16 vCPUs (Intel Xeon).", "Together these used 23 vCPU-minutes."]}}